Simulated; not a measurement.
{"material": "P6₃/mmc Cr₂AlC(0001) on I4/mcm W₅Si₃(110)", "family": "joints between two conductors", "design": {"substrate": "W5Si3", "film": "Cr2AlC", "fit": 1}, "method": "One abrupt interface between two stoichiometric slabs in vacuum, at 0 K, with the film strained to the substrate. Indices are on the axes of each space group's standard setting. Each crystal was relaxed beforehand in r²SCAN+rVV10 in VASP. The learned potential PET-MAD ranked its faces and endings, and with D3 chose the arrangement, and but for magnetic metals and some other magnets set the film's thinning and inner displacements and each slab's far face, which DFT holds as they are. r²SCAN+rVV10 in our DFT code (PAW, 480 eV, dipole correction) relaxed up to 6 Å on each side of the interface, and the same atoms of each slab alone, for up to three pairs of endings. The values are those of the pair with the highest work of separation less the cost of its two cuts, which is the potential's less what the bare slabs gain in DFT.", "check_against_measurements": {"summary": "The works were compared with published values for 30 pairs. The 6 pairs of solid elements, whose values rest on estimated surface energies, were 0.27 J/m² off (root mean square), but the 24 of a metal on a carbide, nitride or boride, mostly measured as liquid drops and then raised by 28% (the median by which the solid metals' calculated surface energies exceed their liquids' measured surface tensions), were 1.3 J/m² too high on average, and their differences hardly beat predicting none (1.15 against 1.26 J/m²). The work functions of 41 faces, nearly all of elements, were 0.31 eV off, and 0.11 eV too low on average. Works between other compounds, and the distance, are unchecked. About a fifth of the library was added after this comparison: most of its magnets, ordered alloys and semimetals, every crystal of over 24 atoms, and those with Pr, Nd or a noble gas.", "properties": {"work of separation": {"bar": "missed, with an error in a change of 1.18 J/m², against a bar of 0.45 and 1.44 for predicting no change", "least_change_taken_as_resolved": "1.45 J/m²"}, "contact potential": {"bar": "missed, with an error in a change of 0.41 eV, against a bar of 0.30 and 0.82 for predicting no change", "least_change_taken_as_resolved": "0.45 eV"}}}, "warnings": ["Cr₂AlC is taken to have no magnetic order, and so has no spin here, whether or not r²SCAN would give it a moment.", "Nothing tests how far the two crystals would react in time, or whether this interface could be grown. Other faces, endings or oxygen contents can give very different values."], "substrate": {"formula": "W5Si3", "space_group": "I4/mcm", "lattice_lengths_A": [9.595, 9.595, 4.925], "face": "(110)", "cells_in_the_ending": 1, "outer_planes_before_relaxing": "W₂Si, W₂ at 1.0 Å, W₂Si₂ at 2.4 Å", "on_the_relaxed_bare_face": "each element's outermost atom lies at a depth of 0.0 Å for Si and 0.3 Å for W", "bare_work_function_eV": 4.7}, "film": {"formula": "Cr2AlC", "space_group": "P6_3/mmc", "lattice_lengths_A": [2.824, 2.824, 12.603], "face": "(0001)", "cells_in_the_ending": 1, "outer_planes_before_relaxing": "Cr, C at 1.1 Å, Cr at 2.1 Å", "on_the_relaxed_bare_face": "each element's outermost atom lies at a depth of 0.0 Å for Cr, 1.0 Å for C and 4.2 Å for Al", "note": "The lattice lengths are the unstrained crystal's, and the bare levels the strained film's.", "bare_work_function_eV": 4.77}, "fit": "5 cells of Cr₂AlC(0001) on 1 of W₅Si₃(110), with [1-100] along [001], in 33.4 Å² and 72 atoms; the film is strained by +0.7% and −3.9% in the plane and +0.8% along its normal", "values": {"work_of_separation_J_per_m2": 5.69, "shortest_distance_across_A": 2.49, "contact_potential_eV": 0.07}, "standard_errors": {}, "definitions": {"work_of_separation_J_per_m2": "The energy to part the interface into two relaxed slabs, with the film still strained.", "shortest_distance_across_A": "The shortest distance between an atom of the substrate and one of the film.", "contact_potential_eV": "The film's work function less the substrate's, on the bare faces that join."}, "search": ["the learned potential PET-MAD, with D3's dispersion, relaxed 48 placings of 6 pairs of endings, and has a work of separation of 5.55 J/m² for this one", "W₅Si₃ ends, before relaxing and in one cell of its face, in W₂Si, W₂ at 1.0 Å, W₂Si₂ at 2.4 Å", "Cr₂AlC ends, before relaxing and in one cell of its face, in Cr, C at 1.1 Å, Cr at 2.1 Å"], "other_endings": ["in the same DFT with W₅Si₃ ending in Si, W₂Si at 1.0 Å, W₂ at 2.0 Å (the cut goes through a plane of Si₂, and leaves it partly filled, with Si), which ranks 0.86 J/m² behind: contact potential −0.20 eV and work of separation 4.90 J/m², with a bare work function of 4.97 eV for W₅Si₃ and Cr–Si nearest across (its joined cell's furthest atom, of Si, moved 0.33 Å)", "in the same DFT with W₅Si₃ ending in Si₂, W₂Si at 1.0 Å, W₂ at 2.0 Å, which ranks 0.87 J/m² behind: contact potential −0.06 eV and work of separation 4.84 J/m², with a bare work function of 4.83 eV for W₅Si₃ and Cr–Si nearest across (its joined cell's furthest atom, of Si, moved 0.23 Å)"], "bonding": "shortest distance across 2.49 Å (Cr–Si, the film's atom first); contacts within 1.17 times their covalent radii and 0.7 Å of both atoms' shortest: Cr–Si 9.0 per nm² at 2.49–2.53 Å, Cr–W 35.9 per nm² at 2.52–3.10 Å", "structure": {"cell_A": [[4.925, 0.0, 0.0], [2.463, 6.785, 0.0], [0.0, 0.0, 38.4]], "symbols": "Si Si W W Si W W W W Si Si W W Si W W Si Si W W Si W W W W Si Si W W Si W W Al Cr C Cr Al Cr C Cr Al Cr C Cr Al Cr C Cr Al Cr C Cr Al Cr C Cr Al Cr C Cr Al Cr C Cr Al Cr C Cr Al Cr C Cr", "substrate_atoms": 32, "positions_from_the_learned_potential_A": [[1.23, 0.01, 6.6], [3.69, 0.0, 6.61], [4.92, 4.76, 7.71], [4.93, 2.03, 7.71], [2.46, 3.39, 7.7], [2.46, 1.05, 8.66], [2.46, 5.73, 8.66], [6.16, 3.39, 10.09], [3.7, 3.39, 10.09], [4.93, 5.69, 10.04], [4.93, 1.1, 10.04], [2.47, 5.78, 11.41], [2.46, 1.0, 11.41], [2.46, 3.39, 12.33], [4.93, 2.03, 12.44], [4.93, 4.76, 12.44], [3.69, 0.0, 13.44], [1.23, 0.0, 13.44], [2.46, 4.75, 14.43], [2.46, 2.04, 14.43], [4.92, 3.39, 14.53], [4.92, 1.02, 15.47], [4.93, 5.76, 15.47], [3.7, 3.39, 16.82], [6.15, 3.39, 16.81], [2.45, 5.72, 16.77], [2.45, 1.06, 16.78], [4.92, 5.88, 18.4], [4.92, 0.9, 18.39], [5.01, 3.39, 19.17], [2.5, 2.01, 19.04], [2.51, 4.79, 19.04], [4.88, 6.08, 31.8], [1.59, 0.65, 29.62], [3.22, 6.08, 28.54], [4.85, 6.08, 27.45], [1.54, 0.65, 25.34], [4.83, 6.09, 23.22], [3.19, 6.09, 22.12], [1.55, 0.63, 20.95], [4.88, 0.65, 31.8], [4.05, 2.0, 29.62], [3.22, 0.65, 28.54], [4.85, 0.65, 27.45], [4.01, 2.0, 25.35], [4.83, 0.64, 23.22], [3.19, 0.65, 22.12], [4.06, 1.99, 21.06], [4.88, 3.36, 31.8], [4.05, 4.72, 29.62], [3.22, 3.36, 28.54], [4.85, 3.36, 27.45], [4.01, 4.72, 25.35], [4.87, 3.36, 23.25], [3.26, 3.36, 22.18], [4.07, 4.74, 21.07], [2.42, 2.01, 31.8], [1.59, 3.36, 29.62], [0.76, 2.01, 28.54], [2.39, 2.01, 27.45], [1.56, 3.36, 25.35], [2.39, 1.99, 23.23], [0.77, 1.98, 22.16], [1.62, 3.36, 21.13], [2.42, 4.72, 31.8], [6.51, 6.08, 29.62], [5.68, 4.72, 28.54], [2.39, 4.72, 27.45], [6.47, 6.08, 25.34], [2.39, 4.74, 23.24], [5.7, 4.75, 22.17], [6.48, 6.1, 20.96]], "relaxed_positions_A": [[1.23, 0.01, 6.6], [3.69, 0.0, 6.61], [4.92, 4.76, 7.71], [4.93, 2.03, 7.71], [2.46, 3.39, 7.7], [2.46, 1.05, 8.66], [2.46, 5.73, 8.66], [6.16, 3.39, 10.09], [3.7, 3.39, 10.09], [4.93, 5.69, 10.04], [4.93, 1.1, 10.04], [2.47, 5.78, 11.41], [2.46, 1.0, 11.41], [2.46, 3.39, 12.33], [4.93, 2.03, 12.44], [4.93, 4.76, 12.44], [3.69, 0.0, 13.44], [1.23, 0.0, 13.44], [2.45, 4.76, 14.45], [2.46, 2.02, 14.45], [4.91, 3.39, 14.54], [4.92, 1.03, 15.48], [4.92, 5.75, 15.48], [3.7, 3.39, 16.83], [6.15, 3.39, 16.81], [2.46, 5.72, 16.79], [2.46, 1.06, 16.79], [4.9, 5.9, 18.42], [4.91, 0.87, 18.42], [4.99, 3.39, 19.16], [2.48, 2.01, 19.04], [2.48, 4.77, 19.03], [4.92, 6.09, 31.76], [1.63, 0.67, 29.58], [3.26, 6.09, 28.51], [4.88, 6.09, 27.41], [1.56, 0.66, 25.32], [4.87, 6.11, 23.2], [3.23, 6.1, 22.1], [1.6, 0.65, 20.98], [4.92, 0.67, 31.76], [4.09, 2.02, 29.58], [3.26, 0.67, 28.51], [4.88, 0.67, 27.41], [4.04, 2.02, 25.32], [4.87, 0.65, 23.2], [3.23, 0.67, 22.1], [4.09, 2.03, 21.05], [4.92, 3.38, 31.76], [4.09, 4.74, 29.58], [3.26, 3.38, 28.51], [4.88, 3.38, 27.41], [4.04, 4.74, 25.32], [4.9, 3.38, 23.23], [3.28, 3.38, 22.17], [4.09, 4.74, 21.05], [2.46, 2.02, 31.76], [1.63, 3.38, 29.58], [0.79, 2.02, 28.51], [2.42, 2.02, 27.41], [1.58, 3.38, 25.32], [2.43, 2.01, 23.22], [0.79, 2.0, 22.15], [1.64, 3.38, 21.13], [2.46, 4.74, 31.76], [6.55, 6.09, 29.58], [5.72, 4.74, 28.51], [2.42, 4.74, 27.41], [6.49, 6.1, 25.32], [2.43, 4.76, 23.22], [5.72, 4.76, 22.15], [6.53, 6.11, 20.98]], "largest_force_eV_per_A": 0.05}, "run_times": ["structure search with the learned potential PET-MAD and D3 (72 atoms): 132 s on 16 vCPUs (AMD EPYC).", "r²SCAN+rVV10 relaxation of a slab in our DFT code, 7 runs (32 to 72 atoms): 37 to 281 s each on 16 vCPUs (AMD EPYC).", "r²SCAN+rVV10 single point of a slab in our DFT code, 7 runs (32 to 72 atoms): 28 to 116 s each on 16 vCPUs (AMD EPYC, Intel Xeon)."]}